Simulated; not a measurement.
{"formula": "Pd3In", "space_group": "Pm-3m", "property": "pair of antisites", "of": {"defect": "In and Pd on each other's sites", "charge": 0}, "method": {"name": "r²SCAN supercell, relaxed in a fixed cell", "program": "dft", "known_error": "It wasn't checked against measurement; in our tests larger cells changed it by up to 0.52 eV, and may change it by more where the two atoms aren't neighbours or leave their sites."}, "notes": ["Two nearby atoms of unlike elements, from among In and Pd, were exchanged in a supercell of 48 atoms that repeats every 9.8 Å, and all atoms were relaxed in the fixed cell.", "The remaining notes are on the crystal's structure and ground state.", "A real form can lie above another if it is made at high pressure or temperature. DFT can also misrank two forms, as r²SCAN puts rutile above anatase, and hcp Co above bcc."], "caution": "The crystal's structure or ground state is in some doubt; see the notes after the results.", "structure": {"cell": {"a": 3.999}, "sites": [["Pd", "3c", 0, 0.5, 0.5], ["In", "1a", 0, 0, 0]], "relaxed_in": "r²SCAN", "starting_structure": "a calculated one from the Materials Project"}, "values": {"energy_to_exchange_two_nearby_atoms_eV": 0.61}, "ground_state": {"method": "r²SCAN", "program": "dft", "energy_above_hull_meV_per_atom": 30, "magnetic_order": "none"}, "notes_on_the_results": {"notes": ["The pair is In–Pd (2.83 Å), whose exchange takes 0.61 eV.", "The mean distance to the atoms that were nearest to each site goes from 2.83 to 2.81 Å with Pd on In's site (11 Pd and 1 In) and from 2.83 to 2.85 Å with In on Pd's site (9 Pd and 3 In, which end at 2.74 to 3.13 Å).", "The final run's finer k-points raised the swap's energy by 0.10 eV, which is included. A learned potential (PET-OMat) gave DFT its first guess, and found no other low minimum by pushing the atoms around this pair, leaving aside any in which it goes back.", "The remaining notes are on the crystal's structure and ground state.", "The crystal lies 30 meV per atom above another structure of this formula, one from the Materials Project in space group I4/mmm."]}, "run_times": {"this_property": ["The learned potential PET-OMat, relaxations of a supercell with an antisite pair (48 atoms, 1 defect position): 26 s on 16 vCPUs (AMD EPYC).", "r²SCAN relaxation in a fixed cell, 2 runs (48 atoms, 3×3×3 k-mesh, 4 steps): 1.7 to 2.0 min each on 16 vCPUs (Intel Xeon).", "r²SCAN single point, 3 runs (48 atoms): from 2.0 min (3×3×3 k-mesh, spin-polarised) to 6.4 min (192 k-points) on 16 vCPUs (Intel Xeon), summing to 11 min.", "r²SCAN single point, 2 runs (4 atoms): 8 s (324 k-points) and 28 s (2,304 k-points) on 4 vCPUs (Intel Xeon).", "Together these used 4.0 vCPU-hours.", "Its runs, timed or not, include those on the perfect crystal."]}}